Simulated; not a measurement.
{"material": "amorphous Y₀.₆Ga₀.₄O₁.₅ on Ge", "family": "amorphous insulators on silicon, germanium and other cubic channels", "design": {"channel": "Ge", "host": "Y", "guest": "Ga", "share": 0.4, "nitrogen": 0}, "what": "one periodic stack of amorphous Y₀.₆Ga₀.₄O₁.₅ and Ge(001), with two interfaces", "formula": "Ga21Y31Ge88O94", "method": "A stack is periodic, with two abrupt interfaces on Ge(001), and has no native oxide, interlayer, hydrogen or fixed charge. The insulator has just enough extra anions to take the electrons of the faces' cut bonds. The insulator was melted and quenched between the faces by the learned potential PET-MAD, with every mass set to 25 u, under restraints that keep the channel whole, its back bonds free of anions, the anions apart and the film unpolarised. Then r²SCAN relaxed it for up to about eight steps at one k-point, with the channel's inner planes held, and lined up the two sides by the potentials at their atoms. The insulator's edges are medians over 6 cells of the glass alone, which PET-MAD quenched and r²SCAN relaxed. They are from PBE0 with 1/ε∞ of exact exchange, in one snapshot of PET-MAD's zero-point and 300 K vibrations. The channel's edges are HSE06's at r²SCAN's lattice, with the valence edge raised as spin–orbit coupling raises r²SCAN's. The code is our DFT code, but for the channel's lattice and spin–orbit shift and the glass's ε∞, which are VASP's.", "check_against_measurements": {"summary": "This method failed its check, against internal photoemission from one group on 12 channels and photoemission from seven groups on silicon. Between channels, a change in the insulator's conduction edge over the channel's valence edge was 0.68 eV off (root mean square), where 0.5 was allowed and predicting no change gives 0.70. A change of insulator was 0.69 eV off for electrons, against 0.64, and 0.87 for holes, against 0.92. Without silica, both were about twice as far off as predicting no change. Against internal photoemission, the conduction edges of insulators other than silica lay 0.5 eV too low on silicon, on average, and 0.5 eV too high on germanium. Barriers for holes were 0.7 eV too high on average, and Al₂O₃'s and HfO₂'s on silicon 0.9 to 2.3 eV too high. Nine of the alloy channels weren't compared, SiGe among them. The channel's gap, which the barrier for electrons subtracts, is unchecked, as are the density, the permittivity and the bonds.", "properties": {}}, "caveats": ["The potential feels no long-range field, and it sets where the ions near the interface end up, and so the interface's dipole. Melting eight pairs again in r²SCAN moved their mean barriers by up to 0.7 eV, and the standard errors leave that out.", "A stack has a gap if r²SCAN gives it over 0.3 eV at its one k-point. The others are averaged in, and the mean is unsound if they are the majority.", "By our own rule, a cell is partly crystallised if its cations' strongest Bragg peak is over half a perfect crystal's. Glassy ones have 0.15 to 0.4 of it, and some lie between.", "The hybrid's gaps of these glasses can miss those of real films by about 2 eV either way. Silica's is 9.9 eV against a measured 8.9 (Afanas'ev and Stesmans, 2000)."], "this_stack": {"electron_barrier_ev": 1.595, "hole_barrier_ev": 3.268, "r2scan_gap_at_one_k_point_ev": 0.773}, "mean_of_all_stacks": {"electron_barrier_ev": 1.95, "hole_barrier_ev": 2.913, "percent_with_a_gap": 100.0}, "partly_crystallised": false, "strongest_bragg_peak_of_the_cations": 0.195, "mean_atom_of_the_channel_faces": {"bonds_to_insulator_anions": 2.125, "bonds_to_insulator_cations": 0.0, "bonds_along_the_face": 0.0, "share_with_under_four_bonds": 0.0}, "largest_force_left_ev_angstrom": 0.083, "quench_ps": 13.8, "structure_from_learned_potential": {"lattice_angstrom": [[11.361, 0.0, 0.0], [0.0, 11.361, 0.0], [0.0, 0.0, 31.941]], "sites_fractional": [["Ge", 0.9969, 0.9683, 0.4433], ["Ge", 0.2906, 0.244, 0.471], ["Ge", 0.9897, 0.4791, 0.4399], ["Ge", 0.277, 0.7753, 0.4461], ["Ge", 0.5005, 0.9837, 0.4514], ["Ge", 0.7746, 0.2519, 0.4452], ["Ge", 0.4914, 0.4786, 0.4474], ["Ge", 0.7793, 0.7601, 0.4417], ["Ge", 0.147, 0.3576, 0.4067], ["Ge", 0.3758, 0.1265, 0.4082], ["Ge", 0.1381, 0.873, 0.3974], ["Ge", 0.3763, 0.6207, 0.4037], ["Ge", 0.6293, 0.3674, 0.4025], ["Ge", 0.8868, 0.1165, 0.4011], ["Ge", 0.6276, 0.8718, 0.4027], ["Ge", 0.8808, 0.6203, 0.3965], ["Ge", 0.0075, 0.2532, 0.3579], ["Ge", 0.2557, 0.0079, 0.357], ["Ge", 0.0052, 0.7501, 0.3548], ["Ge", 0.2466, 0.4982, 0.3582], ["Ge", 0.4979, 0.2475, 0.3588], ["Ge", 0.7506, 0.9994, 0.3574], ["Ge", 0.5007, 0.7467, 0.358], ["Ge", 0.7473, 0.4975, 0.356], ["Ge", 0.125, 0.125, 0.3112], ["Ge", 0.375, 0.375, 0.3112], ["Ge", 0.125, 0.625, 0.3112], ["Ge", 0.375, 0.875, 0.3112], ["Ge", 0.625, 0.125, 0.3112], ["Ge", 0.875, 0.375, 0.3112], ["Ge", 0.625, 0.625, 0.3112], ["Ge", 0.875, 0.875, 0.3112], ["Ge", 0.0, 0.0, 0.2668], ["Ge", 0.25, 0.25, 0.2668], ["Ge", 0.0, 0.5, 0.2668], ["Ge", 0.25, 0.75, 0.2668], ["Ge", 0.5, 0.0, 0.2668], ["Ge", 0.75, 0.25, 0.2668], ["Ge", 0.5, 0.5, 0.2668], ["Ge", 0.75, 0.75, 0.2668], ["Ge", 0.125, 0.375, 0.2223], ["Ge", 0.375, 0.125, 0.2223], ["Ge", 0.125, 0.875, 0.2223], ["Ge", 0.375, 0.625, 0.2223], ["Ge", 0.625, 0.375, 0.2223], ["Ge", 0.875, 0.125, 0.2223], ["Ge", 0.625, 0.875, 0.2223], ["Ge", 0.875, 0.625, 0.2223], ["Ge", 0.0, 0.25, 0.1778], ["Ge", 0.25, 0.0, 0.1778], ["Ge", 0.0, 0.75, 0.1778], ["Ge", 0.25, 0.5, 0.1778], ["Ge", 0.5, 0.25, 0.1778], ["Ge", 0.75, 0.0, 0.1778], ["Ge", 0.5, 0.75, 0.1778], ["Ge", 0.75, 0.5, 0.1778], ["Ge", 0.125, 0.125, 0.1334], ["Ge", 0.375, 0.375, 0.1334], ["Ge", 0.125, 0.625, 0.1334], ["Ge", 0.375, 0.875, 0.1334], ["Ge", 0.625, 0.125, 0.1334], ["Ge", 0.875, 0.375, 0.1334], ["Ge", 0.625, 0.625, 0.1334], ["Ge", 0.875, 0.875, 0.1334], ["Ge", 0.0011, 0.0004, 0.0874], ["Ge", 0.2482, 0.2536, 0.0873], ["Ge", 0.9986, 0.5018, 0.0883], ["Ge", 0.2418, 0.7598, 0.0894], ["Ge", 0.5034, 0.999, 0.0872], ["Ge", 0.7488, 0.2533, 0.0894], ["Ge", 0.4971, 0.5039, 0.0886], ["Ge", 0.7462, 0.7567, 0.0848], ["Ge", 0.1192, 0.378, 0.0423], ["Ge", 0.3793, 0.1299, 0.0449], ["Ge", 0.1075, 0.8656, 0.0405], ["Ge", 0.369, 0.6332, 0.0473], ["Ge", 0.6264, 0.3821, 0.0458], ["Ge", 0.8741, 0.1315, 0.0447], ["Ge", 0.6238, 0.8812, 0.0359], ["Ge", 0.8714, 0.6233, 0.0426], ["Ge", 0.9703, 0.276, 0.9979], ["Ge", 0.2538, 0.0002, 0.0042], ["Ge", 0.9954, 0.6996, 0.9859], ["Ge", 0.2366, 0.5195, 0.0016], ["Ge", 0.5234, 0.2419, 0.0022], ["Ge", 0.7376, 0.039, 0.9949], ["Ge", 0.4655, 0.7672, 0.9978], ["Ge", 0.7603, 0.4856, 0.9977], ["O", 0.4283, 0.9152, 0.6936], ["Ga", 0.5014, 0.1452, 0.7793], ["Y", 0.7353, 0.4398, 0.8152], ["O", 0.56, 0.4037, 0.8759], ["Ga", 0.3839, 0.172, 0.5626], ["Y", 0.4866, 0.5059, 0.9295], ["Ga", 0.177, 0.37, 0.5551], ["O", 0.1898, 0.7331, 0.4885], ["O", 0.5116, 0.0237, 0.9115], ["O", 0.8196, 0.0214, 0.5981], ["O", 0.86, 0.376, 0.9786], ["O", 0.3513, 0.2592, 0.872], ["Y", 0.8813, 0.3753, 0.5298], ["O", 0.5707, 0.5029, 0.5824], ["O", 0.9625, 0.802, 0.6632], ["O", 0.4031, 0.3629, 0.4744], ["Ga", 0.7224, 0.896, 0.611], ["O", 0.9115, 0.9672, 0.7278], ["Y", 0.7071, 0.251, 0.7132], ["O", 0.347, 0.0309, 0.7679], ["O", 0.7684, 0.7973, 0.9134], ["Y", 0.0378, 0.3846, 0.8261], ["Ga", 0.5911, 0.7355, 0.8138], ["Y", 0.6917, 0.1221, 0.5553], ["O", 0.1039, 0.6336, 0.6225], ["O", 0.1124, 0.263, 0.7753], ["Ga", 0.1393, 0.5054, 0.6609], ["Ga", 0.4402, 0.7764, 0.7211], ["Y", 0.9264, 0.1509, 0.8941], ["Y", 0.9592, 0.1549, 0.7527], ["O", 0.9451, 0.6242, 0.9375], ["O", 0.8073, 0.623, 0.6732], ["O", 0.9062, 0.1717, 0.6849], ["O", 0.8524, 0.3082, 0.7549], ["O", 0.5627, 0.5792, 0.8026], ["O", 0.1774, 0.3042, 0.5024], ["Ga", 0.4155, 0.5264, 0.6789], ["O", 0.0894, 0.019, 0.7943], ["O", 0.0662, 0.9845, 0.492], ["O", 0.1089, 0.4305, 0.8869], ["O", 0.2891, 0.7338, 0.7287], ["O", 0.2452, 0.7813, 0.8983], ["Ga", 0.3057, 0.0123, 0.712], ["Y", 0.4117, 0.4115, 0.8306], ["O", 0.4791, 0.6948, 0.9499], ["O", 0.2959, 0.5894, 0.6507], ["O", 0.7943, 0.7547, 0.749], ["O", 0.9734, 0.9599, 0.8818], ["O", 0.2028, 0.3551, 0.6739], ["Y", 0.5405, 0.2126, 0.8979], ["O", 0.5296, 0.2465, 0.5656], ["O", 0.6131, 0.2649, 0.8047], ["O", 0.833, 0.5492, 0.5565], ["Y", 0.1593, 0.7548, 0.6773], ["Y", 0.8724, 0.4872, 0.7157], ["Ga", 0.2161, 0.9686, 0.604], ["O", 0.4845, 0.3146, 0.9549], ["Y", 0.9269, 0.2929, 0.6316], ["Y", 0.6338, 0.3562, 0.6203], ["O", 0.0928, 0.0529, 0.62], ["O", 0.9973, 0.7531, 0.5475], ["O", 0.696, 0.5447, 0.9505], ["O", 0.0963, 0.2043, 0.8644], ["Y", 0.5187, 0.0396, 0.6528], ["Ga", 0.0522, 0.9207, 0.7502], ["Y", 0.2325, 0.1462, 0.8175], ["O", 0.7221, 0.8979, 0.6715], ["Y", 0.1991, 0.2848, 0.9169], ["O", 0.407, 0.4788, 0.7366], ["O", 0.524, 0.6462, 0.6999], ["O", 0.376, 0.2582, 0.7829], ["O", 0.1404, 0.6335, 0.9794], ["Ga", 0.745, 0.1857, 0.8241], ["O", 0.7722, 0.3754, 0.6667], ["O", 0.7197, 0.1243, 0.8769], ["O", 0.2714, 0.5015, 0.5562], ["O", 0.2914, 0.9842, 0.8509], ["O", 0.0508, 0.7818, 0.7778], ["O", 0.7218, 0.8291, 0.8217], ["O", 0.76, 0.2205, 0.4993], ["Y", 0.7138, 0.9386, 0.7584], ["O", 0.2847, 0.4636, 0.9524], ["O", 0.1232, 0.5532, 0.7183], ["O", 0.5679, 0.0047, 0.5013], ["O", 0.4556, 0.3827, 0.6552], ["O", 0.39, 0.8737, 0.47], ["O", 0.024, 0.2263, 0.949], ["O", 0.2922, 0.2834, 0.59], ["Ga", 0.8979, 0.8887, 0.926], ["O", 0.9817, 0.4601, 0.6557], ["Ga", 0.3607, 0.7161, 0.8643], ["O", 0.3625, 0.8865, 0.9849], ["O", 0.5352, 0.0239, 0.8192], ["O", 0.6279, 0.1862, 0.652], ["Y", 0.1228, 0.872, 0.8446], ["O", 0.5439, 0.5349, 0.4956], ["O", 0.0055, 0.841, 0.9636], ["O", 0.352, 0.1422, 0.6785], ["O", 0.3029, 0.7755, 0.8135], ["O", 0.2237, 0.4671, 0.8024], ["O", 0.5014, 0.799, 0.8587], ["O", 0.0278, 0.3516, 0.5727], ["Ga", 0.9072, 0.6523, 0.5177], ["Y", 0.9403, 0.9988, 0.6542], ["Y", 0.4448, 0.4265, 0.5425], ["O", 0.8921, 0.8582, 0.4583], ["O", 0.9111, 0.52, 0.7897], ["Y", 0.3435, 0.9476, 0.9169], ["O", 0.4553, 0.732, 0.559], ["O", 0.5202, 0.8232, 0.77], ["O", 0.5862, 0.9683, 0.5902], ["O", 0.7624, 0.694, 0.4924], ["Y", 0.2454, 0.3671, 0.7428], ["O", 0.6351, 0.151, 0.9775], ["O", 0.0571, 0.6858, 0.8504], ["O", 0.8102, 0.0779, 0.7906], ["Ga", 0.818, 0.7726, 0.6926], ["O", 0.3679, 0.0408, 0.5954], ["O", 0.2422, 0.0746, 0.9543], ["O", 0.8781, 0.3704, 0.4566], ["O", 0.8155, 0.0214, 0.9463], ["Y", 0.9109, 0.6421, 0.6155], ["O", 0.7497, 0.7507, 0.5919], ["O", 0.3647, 0.5607, 0.8758], ["Y", 0.8866, 0.7005, 0.811], ["Ga", 0.7939, 0.6334, 0.9134], ["Ga", 0.1036, 0.8466, 0.5189], ["Y", 0.6509, 0.9369, 0.878], ["Y", 0.1906, 0.6448, 0.7769], ["O", 0.5955, 0.0961, 0.7347], ["O", 0.3495, 0.138, 0.5086], ["Y", 0.2713, 0.6814, 0.5843], ["O", 0.6828, 0.4512, 0.7437], ["O", 0.7863, 0.2844, 0.5817], ["O", 0.9932, 0.5325, 0.4925], ["Y", 0.4333, 0.9106, 0.543], ["O", 0.2631, 0.8341, 0.6314], ["O", 0.7803, 0.5904, 0.8586], ["O", 0.8589, 0.2966, 0.8446], ["Ga", 0.3257, 0.2807, 0.6483], ["Y", 0.6353, 0.6508, 0.5488], ["Ga", 0.5565, 0.5443, 0.745], ["O", 0.2299, 0.8792, 0.5539], ["Y", 0.1356, 0.6055, 0.9066], ["Ga", 0.4049, 0.9186, 0.8085], ["O", 0.1557, 0.9495, 0.7063]]}, "structure_after_r2scan": {"lattice_angstrom": [[11.361, 0.0, 0.0], [0.0, 11.361, 0.0], [0.0, 0.0, 31.941]], "sites_fractional": [["Ge", 0.9979, 0.9662, 0.4416], ["Ge", 0.3013, 0.2294, 0.4712], ["Ge", 0.993, 0.4741, 0.4393], ["Ge", 0.2776, 0.7688, 0.4437], ["Ge", 0.5034, 0.9731, 0.4489], ["Ge", 0.7771, 0.2502, 0.4435], ["Ge", 0.4931, 0.4713, 0.4466], ["Ge", 0.7825, 0.7556, 0.4408], ["Ge", 0.1494, 0.3525, 0.4064], ["Ge", 0.3811, 0.1195, 0.4082], ["Ge", 0.1393, 0.8706, 0.3964], ["Ge", 0.3761, 0.6127, 0.4031], ["Ge", 0.6321, 0.3656, 0.4018], ["Ge", 0.8879, 0.1151, 0.4002], ["Ge", 0.6307, 0.8648, 0.4011], ["Ge", 0.8844, 0.6164, 0.3966], ["Ge", 0.0072, 0.2545, 0.3571], ["Ge", 0.2558, 0.0069, 0.3562], ["Ge", 0.0048, 0.7494, 0.3541], ["Ge", 0.2433, 0.4945, 0.3571], ["Ge", 0.4979, 0.247, 0.3581], ["Ge", 0.751, 0.9982, 0.3566], ["Ge", 0.4987, 0.7432, 0.3571], ["Ge", 0.7485, 0.4975, 0.3552], ["Ge", 0.125, 0.125, 0.3112], ["Ge", 0.375, 0.375, 0.3112], ["Ge", 0.125, 0.625, 0.3112], ["Ge", 0.375, 0.875, 0.3112], ["Ge", 0.625, 0.125, 0.3112], ["Ge", 0.875, 0.375, 0.3112], ["Ge", 0.625, 0.625, 0.3112], ["Ge", 0.875, 0.875, 0.3112], ["Ge", 0.0, 0.0, 0.2668], ["Ge", 0.25, 0.25, 0.2668], ["Ge", 0.0, 0.5, 0.2668], ["Ge", 0.25, 0.75, 0.2668], ["Ge", 0.5, 0.0, 0.2668], ["Ge", 0.75, 0.25, 0.2668], ["Ge", 0.5, 0.5, 0.2668], ["Ge", 0.75, 0.75, 0.2668], ["Ge", 0.125, 0.375, 0.2223], ["Ge", 0.375, 0.125, 0.2223], ["Ge", 0.125, 0.875, 0.2223], ["Ge", 0.375, 0.625, 0.2223], ["Ge", 0.625, 0.375, 0.2223], ["Ge", 0.875, 0.125, 0.2223], ["Ge", 0.625, 0.875, 0.2223], ["Ge", 0.875, 0.625, 0.2223], ["Ge", 0.0, 0.25, 0.1778], ["Ge", 0.25, 0.0, 0.1778], ["Ge", 0.0, 0.75, 0.1778], ["Ge", 0.25, 0.5, 0.1778], ["Ge", 0.5, 0.25, 0.1778], ["Ge", 0.75, 0.0, 0.1778], ["Ge", 0.5, 0.75, 0.1778], ["Ge", 0.75, 0.5, 0.1778], ["Ge", 0.125, 0.125, 0.1334], ["Ge", 0.375, 0.375, 0.1334], ["Ge", 0.125, 0.625, 0.1334], ["Ge", 0.375, 0.875, 0.1334], ["Ge", 0.625, 0.125, 0.1334], ["Ge", 0.875, 0.375, 0.1334], ["Ge", 0.625, 0.625, 0.1334], ["Ge", 0.875, 0.875, 0.1334], ["Ge", 0.0004, 0.9992, 0.0876], ["Ge", 0.2473, 0.2529, 0.0875], ["Ge", 0.9964, 0.5023, 0.0884], ["Ge", 0.2418, 0.7575, 0.0891], ["Ge", 0.5019, 0.9994, 0.0871], ["Ge", 0.7477, 0.2537, 0.0894], ["Ge", 0.496, 0.5037, 0.0889], ["Ge", 0.7442, 0.7557, 0.0858], ["Ge", 0.1152, 0.3754, 0.0422], ["Ge", 0.3755, 0.1277, 0.0441], ["Ge", 0.1064, 0.8632, 0.0407], ["Ge", 0.3656, 0.6279, 0.0463], ["Ge", 0.6214, 0.3794, 0.0453], ["Ge", 0.8722, 0.1293, 0.0449], ["Ge", 0.6196, 0.8765, 0.0358], ["Ge", 0.8645, 0.6214, 0.0431], ["Ge", 0.9641, 0.2745, 0.9979], ["Ge", 0.2519, 0.9918, 0.0048], ["Ge", 0.9927, 0.7097, 0.9902], ["Ge", 0.2295, 0.5162, 0.001], ["Ge", 0.5199, 0.239, 0.0012], ["Ge", 0.7338, 0.0358, 0.9966], ["Ge", 0.4612, 0.7611, 0.9968], ["Ge", 0.755, 0.483, 0.9976], ["O", 0.4092, 0.9115, 0.692], ["Ga", 0.4769, 0.136, 0.7784], ["Y", 0.7085, 0.4394, 0.8196], ["O", 0.5514, 0.3962, 0.8713], ["Ga", 0.3869, 0.1637, 0.5635], ["Y", 0.4781, 0.5, 0.9275], ["Ga", 0.1771, 0.36, 0.5537], ["O", 0.1871, 0.7287, 0.4855], ["O", 0.4946, 0.02, 0.912], ["O", 0.8181, 0.019, 0.6002], ["O", 0.8501, 0.3698, 0.9789], ["O", 0.3322, 0.2623, 0.8705], ["Y", 0.8804, 0.3694, 0.5291], ["O", 0.5687, 0.4948, 0.5811], ["O", 0.9489, 0.7943, 0.663], ["O", 0.4109, 0.3518, 0.4733], ["Ga", 0.7202, 0.8919, 0.6103], ["O", 0.8943, 0.9651, 0.7254], ["Y", 0.6551, 0.2662, 0.7173], ["O", 0.327, 0.0265, 0.767], ["O", 0.7549, 0.7992, 0.9134], ["Y", 0.0184, 0.3854, 0.8258], ["Ga", 0.5676, 0.7386, 0.8141], ["Y", 0.6929, 0.1146, 0.5527], ["O", 0.0944, 0.6269, 0.6207], ["O", 0.0899, 0.2644, 0.7745], ["Ga", 0.1291, 0.4995, 0.6587], ["Ga", 0.4232, 0.7761, 0.7206], ["Y", 0.9081, 0.1531, 0.8938], ["Y", 0.9413, 0.1522, 0.7496], ["O", 0.922, 0.62, 0.9436], ["O", 0.7925, 0.6154, 0.673], ["O", 0.9522, 0.1675, 0.6814], ["O", 0.8216, 0.2936, 0.7491], ["O", 0.5439, 0.5821, 0.8032], ["O", 0.1868, 0.2925, 0.5012], ["Ga", 0.4031, 0.523, 0.679], ["O", 0.0722, 0.0161, 0.7919], ["O", 0.0655, 0.983, 0.4907], ["O", 0.0904, 0.4421, 0.8861], ["O", 0.273, 0.7292, 0.7271], ["O", 0.2257, 0.7731, 0.8973], ["Ga", 0.2888, 0.01, 0.7102], ["Y", 0.3929, 0.4094, 0.828], ["O", 0.4725, 0.6883, 0.9489], ["O", 0.286, 0.5836, 0.6491], ["O", 0.7757, 0.754, 0.7478], ["O", 0.9548, 0.9674, 0.8801], ["O", 0.1985, 0.3526, 0.6713], ["Y", 0.5186, 0.2058, 0.8943], ["O", 0.5321, 0.2391, 0.5641], ["O", 0.5963, 0.2595, 0.7994], ["O", 0.8318, 0.5435, 0.5558], ["Y", 0.1491, 0.7493, 0.6743], ["Y", 0.853, 0.4749, 0.7153], ["Ga", 0.2189, 0.9594, 0.6007], ["O", 0.4821, 0.3075, 0.9527], ["Y", 0.9236, 0.2875, 0.6312], ["Y", 0.6299, 0.3462, 0.6188], ["O", 0.0938, 0.0411, 0.6141], ["O", 0.0005, 0.7492, 0.5455], ["O", 0.6832, 0.5385, 0.951], ["O", 0.0762, 0.2121, 0.8631], ["Y", 0.5175, 0.0258, 0.653], ["Ga", 0.0338, 0.9151, 0.7484], ["Y", 0.21, 0.1459, 0.8163], ["O", 0.6987, 0.889, 0.6704], ["Y", 0.1809, 0.2969, 0.9151], ["O", 0.3912, 0.4764, 0.7374], ["O", 0.5073, 0.6458, 0.7], ["O", 0.3543, 0.2538, 0.7813], ["O", 0.1285, 0.6264, 0.9801], ["Ga", 0.7275, 0.1818, 0.8214], ["O", 0.7616, 0.3597, 0.668], ["O", 0.6997, 0.1228, 0.8752], ["O", 0.2681, 0.4944, 0.5542], ["O", 0.2677, 0.9837, 0.8509], ["O", 0.0317, 0.7772, 0.7775], ["O", 0.7001, 0.8282, 0.8214], ["O", 0.7593, 0.2173, 0.4974], ["Y", 0.7007, 0.9368, 0.7565], ["O", 0.2798, 0.4567, 0.9528], ["O", 0.1139, 0.5433, 0.7172], ["O", 0.5718, 0.9937, 0.4985], ["O", 0.4545, 0.3793, 0.6582], ["O", 0.3907, 0.8663, 0.4675], ["O", 0.014, 0.2273, 0.948], ["O", 0.2981, 0.28, 0.5894], ["Ga", 0.8882, 0.8875, 0.9246], ["O", 0.9696, 0.4574, 0.6551], ["Ga", 0.3399, 0.7086, 0.8635], ["O", 0.3561, 0.8774, 0.9841], ["O", 0.5069, 0.0266, 0.8216], ["O", 0.6047, 0.1852, 0.6544], ["Y", 0.0988, 0.8735, 0.8432], ["O", 0.5427, 0.5299, 0.4948], ["O", 0.01, 0.829, 0.9544], ["O", 0.3432, 0.1372, 0.6778], ["O", 0.2794, 0.7709, 0.8132], ["O", 0.2046, 0.4662, 0.8018], ["O", 0.476, 0.8024, 0.8583], ["O", 0.0282, 0.3423, 0.5717], ["Ga", 0.9076, 0.647, 0.5174], ["Y", 0.9506, 0.9944, 0.6526], ["Y", 0.4422, 0.4195, 0.5412], ["O", 0.891, 0.8585, 0.4567], ["O", 0.8905, 0.5137, 0.7901], ["Y", 0.3274, 0.9388, 0.9162], ["O", 0.4515, 0.7252, 0.557], ["O", 0.4981, 0.8241, 0.7702], ["O", 0.5869, 0.9646, 0.5875], ["O", 0.7637, 0.6909, 0.4918], ["Y", 0.2238, 0.3661, 0.7412], ["O", 0.6311, 0.1448, 0.9791], ["O", 0.0132, 0.7017, 0.8547], ["O", 0.796, 0.0689, 0.7913], ["Ga", 0.8007, 0.7669, 0.6912], ["O", 0.37, 0.0309, 0.5953], ["O", 0.2303, 0.0613, 0.9552], ["O", 0.8805, 0.3669, 0.4559], ["O", 0.8104, 0.0193, 0.9477], ["Y", 0.9007, 0.634, 0.6163], ["O", 0.747, 0.7465, 0.5907], ["O", 0.3626, 0.5552, 0.8738], ["Y", 0.8622, 0.6969, 0.81], ["Ga", 0.779, 0.6349, 0.9152], ["Ga", 0.1041, 0.8433, 0.5161], ["Y", 0.6344, 0.9356, 0.878], ["Y", 0.1733, 0.6417, 0.774], ["O", 0.5764, 0.0878, 0.7349], ["O", 0.3564, 0.1245, 0.5095], ["Y", 0.2642, 0.6752, 0.5812], ["O", 0.6639, 0.4559, 0.7453], ["O", 0.7831, 0.2769, 0.5807], ["O", 0.9935, 0.5265, 0.4924], ["Y", 0.4342, 0.9051, 0.5407], ["O", 0.2557, 0.8234, 0.6288], ["O", 0.7595, 0.5892, 0.8605], ["O", 0.8374, 0.2954, 0.843], ["Ga", 0.3247, 0.2766, 0.6485], ["Y", 0.6321, 0.6445, 0.5479], ["Ga", 0.5383, 0.5496, 0.7461], ["O", 0.2332, 0.8721, 0.5504], ["Y", 0.0961, 0.619, 0.9082], ["Ga", 0.3814, 0.9162, 0.8095], ["O", 0.139, 0.9428, 0.704]]}, "definitions": "The barrier for holes is the channel's valence edge less the insulator's, and that for electrons is the insulator's conduction edge less the channel's. By our own rule, the glass's valence edge passes over one filled level for every 20 anions, which in oxides usually puts it 0.2 to 0.7 eV under the highest, and with nitrogen can put it further. Its conduction edge passes over up to as many empty levels that are spread over fewer than ten atoms.", "run_times": ["r²SCAN and HSE06 on the channel's crystal in our DFT code (8 atoms): 44 s on 16 vCPUs (Intel Xeon).", "melt, quench and vibrations of the glass with PET-MAD, 6 runs (105 atoms): 2,072 to 2,583 s each on 4 vCPUs (AMD EPYC).", "r²SCAN relaxation of the glass in our DFT code, 6 runs (105 atoms): 153 to 570 s each on 16 vCPUs (AMD EPYC, Intel Xeon).", "levels of the glass in our DFT code, once with HSE06 and twice with dielectric-dependent PBE0, 6 runs (105 atoms): 259 to 563 s each on 16 vCPUs (AMD EPYC, Intel Xeon).", "melt and quench of the insulator on the channel with PET-MAD, 10 runs (234 atoms): 1,064 to 2,291 s each on 16 vCPUs (AMD EPYC).", "r²SCAN relaxation of the stack in our DFT code, 10 runs (234 atoms): 254 to 407 s each on 16 vCPUs (AMD EPYC, Intel Xeon)."]}